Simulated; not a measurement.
{"formula": "Rb5ScO4", "space_group": "Pmmn", "property": "spin–orbit splittings at the band edges", "method": {"name": "r²SCAN with spin–orbit coupling", "program": "dft", "known_error": "In our tests on 11 semiconductors with no atom heavier than tellurium, r²SCAN's split-off energies were typically 5% under the measured ones (in Carrier and Wei, arXiv:cond-mat/0403409), while its gaps are usually too narrow, and its spin splittings have had only one test against measurement (Sakano et al., arXiv:1205.3005)."}, "notes": ["The bands, and so the gap, were made self-consistent with spin–orbit coupling, with no atom moved.", "The crystal has an inversion, which with time reversal keeps every level twofold, so no band's spins are split.", "The remaining notes are on the crystal's structure and ground state.", "The gap in r²SCAN is typically 20 to 30% too narrow, by our tests."], "values": {"r²SCAN_gap_without_the_coupling_eV": 2.22, "r²SCAN_gap_with_the_coupling_eV": 2.22, "valence_top_at": "Γ", "conduction_bottom_at": "Γ", "valence_spin_splitting_meV": 0, "valence_spin_splitting_coefficient_α_eV_Å": 0, "conduction_spin_splitting_meV": 0, "conduction_spin_splitting_coefficient_α_eV_Å": 0}, "structure": {"origin_choice": 2, "cell": {"a": 8.164, "b": 8.825, "c": 6.555}, "sites": [["Rb", "2a", 0.25, 0.25, 0.1495], ["Rb", "8g", 0.0159, 0.5603, 0.2621], ["Sc", "2b", 0.25, 0.75, 0.7872], ["O", "4e", 0.25, 0.5566, 0.9528], ["O", "4f", 0.5406, 0.25, 0.375]], "relaxed_in": "r²SCAN", "starting_structure": "a calculated one from the Alexandria database"}, "ground_state": {"method": "r²SCAN", "program": "dft", "energy_above_hull_meV_per_atom": 28, "magnetic_order": "none"}, "notes_on_the_results": {"notes": ["Without the coupling, neither edge is a threefold level that lies clear of the other bands, so no split-off energy is given.", "The remaining notes are on the crystal's structure and ground state.", "The crystal lies 28 meV per atom above another structure of this formula, one built by analogy with a form of Rb₅GaO₄, in space group Pbca."]}, "run_times": {"this_property": ["r²SCAN+SOC single point with band energies (20 atoms, 24 k-points, with a search for the band edges over many further k-points): 36 s on 16 vCPUs (Intel Xeon)."]}}